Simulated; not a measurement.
{"formula": "CaMg2Ga6", "space_group": "Immm", "property": "Bader charges", "method": {"name": "r²SCAN, with Bader's analysis of the density", "program": "our DFT code", "known_error": "In our tests on over 100 crystals, our DFT code's and VASP's mean charges of an element differed by 0.01 e in the median, and by about 0.3 e at most, in perchlorates, where our DFT code's match a calculation with all the electrons."}, "notes": ["Sites are numbered by element in the order of the structure's list, and are given only where an element's atoms differ by 0.05 e or more.", "A Bader charge is not an oxidation state: in a salt it's usually smaller, and in an alloy it also counts how the atoms share the space.", "Our own script averages the atoms' charges, and gives any maximum of the density on a bond between two like atoms of a non-metal or metalloid to those atoms.", "Electrons between the atoms, as in an electride, count as an atom's unless the density has a maximum there."], "values": {"mean_charges_e": {"Ca": 1.41, "Mg": 1.58, "Ga": -0.76}, "charges_of_unlike_sites_e": {"Ga1": -1.21, "Ga2": -0.54}, "mean_basin_volumes_Å3": {"Ca": 15.1, "Mg": 6.4, "Ga": 25.4}}, "structure": {"cell": {"a": 4.117, "b": 7.174, "c": 12.222}, "sites": [["Ca", "2a", 0, 0, 0], ["Mg", "4j", 0.5, 0, 0.3797], ["Ga", "4h", 0, 0.1756, 0.5], ["Ga", "8l", 0, 0.3111, 0.3096]], "relaxed_in": "r²SCAN", "starting_structure": "a calculated one from the Alexandria database"}, "ground_state": {"method": "r²SCAN", "program": "our DFT code", "energy_above_hull_meV_per_atom": 28, "magnetic_order": "none"}, "run_times": {"this_property": ["Our DFT code, r²SCAN single point with Bader charges (9 atoms, 480 k-points): 31 s on 4 vCPUs (AMD EPYC)."]}}